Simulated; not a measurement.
{"property": "core-level binding energies and their shifts (XPS)", "surface": "hydroxylated monoclinic HfO₂(-111), with 2.3 terminal OH and 2.3 bridging OH per nm²", "species": "What this step leaves on the surface.", "step": "Co-reactant's ligand exchange, on hydroxylated monoclinic HfO₂(-111), with 2.3 terminal OH and 2.3 bridging OH per nm²: first Hf(NMe₂)₄ binds at O–H and loses NMe₂ as HNMe₂; and in this step H₂O replaces the grafted group's NMe₂ with OH, releasing HNMe₂", "equation": "O–Hf(NMe₂)₃* + H₂O → O–Hf(NMe₂)₂(OH)* + HNMe₂", "notation": "A star marks what is bound to the surface. The atoms before a grafted atom count the surface's hydrogens that its ligands have taken, and it may be bonded to more. NMe₂ is dimethylamido.", "molecules": ["Hf(NMe₂)₄, tetrakis(dimethylamido)hafnium (TDMAH)", "H₂O, water", "HNMe₂, dimethylamine"], "structure_from": "r²SCAN+rVV10 in our DFT code relaxed it, after a search with a learned potential. In that functional the step's energy is -0.71 eV, where a negative one is downhill. That doesn't show that the step occurs, and the product may have lower forms.", "series": ["Core levels after a step on several surfaces: first Hf(NMe₂)₄ binds at X–H and loses NMe₂ as HNMe₂; and in this step H₂O replaces the grafted group's NMe₂ with OH, releasing HNMe₂, changing the surface", "Core levels after a step on hydroxylated monoclinic HfO₂(-111), with 2.3 terminal OH and 2.3 bridging OH per nm²: first M(NMe₂)₄ binds at O–H and loses NMe₂ as HNMe₂; and in this step H₂O replaces the grafted group's NMe₂ with OH, releasing HNMe₂, changing the central atom M", "Core levels after a step on hydroxylated monoclinic HfO₂(-111), with 2.3 terminal OH and 2.3 bridging OH per nm²: first HfL₄ binds at O–H and loses L as HL; and in this step H₂O replaces the grafted group's L with OH, releasing HL, changing the ligand L", "Core levels after a step on hydroxylated monoclinic HfO₂(-111), with 2.3 terminal OH and 2.3 bridging OH per nm²: first a precursor of Hf binds at O–H and loses NMe₂ as HNMe₂; and in this step H₂O replaces the grafted group's NMe₂ with OH, releasing HNMe₂, changing the rest of the precursor", "Core levels after a step on hydroxylated monoclinic HfO₂(-111), with 2.3 terminal OH and 2.3 bridging OH per nm²: H₂O replaces one NMe₂ of grafted Hf(NMe₂)₄, changing the number of ligands lost to the surface before"], "slab": "The slab was cut from the bulk crystal, with 3 trilayers, of which the lowest is held. Water was split on it, at places that were sought with the learned potential PET-MAD and ranked in r²SCAN+rVV10. Its back has the same ending, which is held too. Here its cell has 79 O, 37 Hf, 24 H, 4 C and 2 N in all, on 1.31 nm², which makes 0.76 of the added species per nm². A terminal OH can lean over to bridge two Hf at almost no change of energy, so an adsorbate can move it. On the like face of ZrO₂ every OH is bridging.", "definition": "A binding energy is the energy that takes one electron out of that atom's core shell, with the other electrons relaxed and the nuclei held, as in the main line of an X-ray photoelectron spectrum (XPS). It counts from the clean face's vacuum level, with the substrate's own lines held where they are on the clean face, as spectra are aligned in practice. A measured spectrum counts from the sample's Fermi level, and so lies several eV lower, so it's the distances between the lines here, the substrate's included, that compare with one. A shift is this line less the other, so that a positive one is a higher binding energy. Its initial-state part is the change in the depth of the shell's Kohn–Sham level without a hole, and its final-state part is the rest, which is negative where the hole is better screened. Satellites, multiplets and vibrations are left out.", "method": "Plane-wave PAW DFT in VASP 6.6.1, in r²SCAN, HSE06 and PBEsol, all on that one structure, with a cutoff of 450 eV, real-space projectors, Gaussian smearing of 0.05 eV, the Γ point, and the Coulomb kernel cut off across the vacuum. The PAW files are O, Hf_sv_GW, H, C and N_GW. Each energy is the difference of two self-consistent total energies, with and without the hole (ΔSCF). The hole is spherical and has no spin, and the rest of the core is frozen. The runs have no spin. The electron leaves the slab. Our own classical correction turns the thin slab, with a hole in every cell, into a thick solid with one hole. It treats the hole as a charge in a layered dielectric (after Komsa and Pasquarello, Phys. Rev. Lett. 110, 095505, 2013), whose permittivity is the slab's own answer to a field in r²SCAN. With a hole the bands' fillings are held, with few or no empty bands, so VASP's warnings of too few bands and of their order are expected. The energy is minimised until a step gains under 3 meV, or for at most 16 steps (twice, if those still gain over 30), in PBEsol from the ground state's orbitals, and then in each other functional from the last one's. That aims at the state which grows out of the ground state, though where the hole pulls an empty level down, electrons can drift into it. Charges are Bader's, from critic2, and count the hole's own. They're only a rough guide to a shift, since a hole makes its atom's basin swell, and the border between two atoms of one element moves easily. So a species' gain of Bader electrons overstates what the hole draws from the slab, most of all where its atom is bonded to the surface. A bond here is a distance within about 0.4 Å of the sum of two covalent radii.", "scale": "The calculation gives only differences, so each functional is made to match one measured line of each element, which no shift depends on: Hf 4f7/2 at 14.2 eV from the Fermi level in hafnium (as given by the X-Ray Data Booklet), with HSE06 made to match r²SCAN on HfCl4 gas instead; N 1s at 405.52 eV in NH3 gas (as given by Jana and Herbert, 2023); O 1s at 539.9 eV in H2O gas (as given by Ozaki et al., 2016); C 1s at 290.84 eV in CH4 gas (as given by Wang and Chong, 2025). ", "known_errors": "Our lab check was on OH, water and small molecules on oxides, half of them on TiO₂. r²SCAN missed 14 measured shifts between two lines of one element in one sample by 0.30 eV on average, or 11% of their mean size (HSE06 by 0.31 eV and PBEsol by 0.29 eV), and by 1.1 at most, and had the right sign in 14 of the 14 of 0.2 eV or more. It missed 4 distances between lines of unlike elements by 0.34 eV on average, or 0.16% (HSE06 by 0.26 eV and PBEsol by 0.53 eV), and by 0.5 at most. That met our own marks. It had no case like this one, with such a species on this sort of substrate, so these values' errors may be larger. A transition metal's own line in a compound is less sure: r²SCAN missed 6 measured shifts of Ti, Cr, Fe and Co between gases by 0.45 eV on average, or 18% (HSE06 by 0.30 eV). The scale of Hf is set in a metallic crystal, and carries over to other materials less well. On such scales r²SCAN's binding energies of gases were off from measurements by -0.1 to +0.1 eV for Sn, -1.2 to -0.3 eV for Ti, -1.1 to -0.3 eV for Cr, +0.3 to +0.4 eV for Fe and +0.2 to +0.9 eV for Co (at most 0.3%), and no other element was tested. A distance between such a line and another element's has that error too, and shifts between like compounds should be surer. On the molecules by which we chose the PAW files, r²SCAN's shifts differed on average from those of all-electron PySCF, whose whole core relaxes, by 0.04 eV for Hf (2%; 3 molecules; 0.25 eV in the final-state part alone), 0.04 eV for N (1%; 8 molecules; 0.02 eV in the final-state part alone), 0.03 eV for O (2%; 8 molecules; 0.05 eV in the final-state part alone) and 0.05 eV for C (1%; 10 molecules; 0.03 eV in the final-state part alone). In tests on a few insulators and semiconductors, a line moved by 0.03 eV on average and 0.16 at most with the holes twice as far apart, at the same coverage (21 holes, in PBEsol); by 0.03 eV on average and 0.10 at most with a thicker slab (9 holes, in PBEsol); by 0.01 eV on average and 0.08 at most with a finer k-mesh (15 holes, in PBEsol); by 0.03 eV on average and 0.13 at most with a cutoff of 600 eV and exact projectors (9 holes, in r²SCAN). Between our thin slabs of one compound, the distance of the substrate's own lines from each other varies by up to about 0.4 eV (0.7 in SrTiO₃). No shift of a surface species from a free molecule was checked against measurements, and such a one also has the error of the face's vacuum level. The lines are for this coverage, and include the field of the species in the other cells. In three PBEsol tests outside metals, a quarter of the coverage moved a line by 0.14 to 0.37 eV, or 14 to 27% of the species' change to the vacuum level. A line also depends on its structure: bonds 0.02 Å shorter moved one molecule's Hf 4f by 0.22 eV.", "substrate": {"about": "Its own lines are of a hole on one atom near the clean slab's middle, which is only 5 Å under its outermost atoms, moved by their initial-state shifts to the mean of that element's atoms there.", "binding_energy_eV": {"Hf 4f7/2": {"r²SCAN": 21.33, "HSE06": 21.31, "PBEsol": 20.97}, "O 1s": {"r²SCAN": 535.2, "HSE06": 535.2, "PBEsol": 535.35}}, "standard_deviation_of_those_atoms'_levels_in_r²SCAN_eV": {"Hf": 0.05, "O": 0.21}, "electronic_permittivity_in_the_slab's_middle_in_r²SCAN": 4.5, "change_of_the_vacuum_level_from_the_clean_face's_in_r²SCAN_eV": -0.66}, "lines": [{"line": "Hf 4f7/2", "atom": "Hf1", "which_is": "Hf in C4H13HfN2O, bonded to O and 2 N, and to 2 O of the surface", "atoms_like_it_with_itself": 1, "bond_lengths_ang": {"O": [1.94], "N": [2.16, 2.18], "surface O": [1.93, 2.15]}, "height_over_the_clean_face's_outermost_heavy_atom_ang": 0.8, "binding_energy_eV": {"r²SCAN": 20.94, "HSE06": 20.92, "PBEsol": 20.62}, "shifts": [{"from": "the substrate's own line", "eV": {"r²SCAN": -0.39, "HSE06": -0.38, "PBEsol": -0.35}, "initial-state_part_in_r²SCAN_eV": -0.61, "final-state_part_in_r²SCAN_eV": 0.22}, {"from": "free Hf(NMe2)4's Hf bonded to 4 N", "eV": {"r²SCAN": 0.75, "HSE06": 0.73, "PBEsol": 0.7}, "initial-state_part_in_r²SCAN_eV": 1.43, "final-state_part_in_r²SCAN_eV": -0.68}], "in_r²SCAN": {"bader_charge_without_and_with_the_hole_e": [2.48, 2.58], "species'_gain_of_bader_electrons_with_the_hole": 0.4, "correction_for_the_hole's_images_already_included_eV": 2.65}}, {"line": "N 1s", "atom": "N2", "which_is": "N in C4H13HfN2O, bonded to 2 C and Hf, and to Hf of the surface", "atoms_like_it_with_itself": 2, "bond_lengths_ang": {"C": [1.47, 1.48], "Hf": [2.16], "surface Hf": [2.37]}, "height_over_the_clean_face's_outermost_heavy_atom_ang": 0.6, "binding_energy_eV": {"r²SCAN": 403.16, "HSE06": 403.25, "PBEsol": 403.31}, "shifts": [{"from": "free Hf(NMe2)4's N bonded to 2 C and Hf", "eV": {"r²SCAN": 0.2, "HSE06": 0.25, "PBEsol": 0.18}, "initial-state_part_in_r²SCAN_eV": 1.21, "final-state_part_in_r²SCAN_eV": -1.01}], "in_r²SCAN": {"bader_charge_without_and_with_the_hole_e": [-1.3, -1.21], "species'_gain_of_bader_electrons_with_the_hole": 0.23, "range_of_the_like_atoms'_initial-state_shifts_from_this_one_eV": [0.0, 0.15], "correction_for_the_hole's_images_already_included_eV": 2.65}}, {"line": "O 1s", "atom": "O3", "which_is": "O in C4H13HfN2O, bonded to H and Hf", "atoms_like_it_with_itself": 1, "bond_lengths_ang": {"H": [0.95], "Hf": [1.94]}, "height_over_the_clean_face's_outermost_heavy_atom_ang": 2.7, "binding_energy_eV": {"r²SCAN": 536.71, "HSE06": 536.66, "PBEsol": 536.73}, "shifts": [{"from": "the substrate's own line", "eV": {"r²SCAN": 1.5, "HSE06": 1.47, "PBEsol": 1.38}, "initial-state_part_in_r²SCAN_eV": 0.13, "final-state_part_in_r²SCAN_eV": 1.37}, {"from": "free H2O's O bonded to 2 H", "eV": {"r²SCAN": -3.19, "HSE06": -3.24, "PBEsol": -3.17}, "initial-state_part_in_r²SCAN_eV": -0.23, "final-state_part_in_r²SCAN_eV": -2.96}], "in_r²SCAN": {"bader_charge_without_and_with_the_hole_e": [-1.31, -0.81], "species'_gain_of_bader_electrons_with_the_hole": 0.23, "correction_for_the_hole's_images_already_included_eV": 2.9}}, {"line": "C 1s", "atom": "C4", "which_is": "C in C4H13HfN2O, bonded to 3 H and N", "atoms_like_it_with_itself": 4, "bond_lengths_ang": {"H": [1.09, 1.1, 1.1], "N": [1.48]}, "height_over_the_clean_face's_outermost_heavy_atom_ang": 1.1, "binding_energy_eV": {"r²SCAN": 290.28, "HSE06": 290.33, "PBEsol": 290.22}, "shifts": [{"from": "free Hf(NMe2)4's C bonded to 3 H and N (the mean of 8 such atoms, at 290.92 eV in r²SCAN, which lie from 290.85 to 290.98)", "eV": {"r²SCAN": -0.63, "HSE06": -0.61, "PBEsol": -0.67}, "initial-state_part_in_r²SCAN_eV": 0.59, "final-state_part_in_r²SCAN_eV": -1.22}], "in_r²SCAN": {"bader_charge_without_and_with_the_hole_e": [0.19, -0.83], "species'_gain_of_bader_electrons_with_the_hole": 0.19, "range_of_the_like_atoms'_initial-state_shifts_from_this_one_eV": [-0.08, 0.09], "correction_for_the_hole's_images_already_included_eV": 2.68}}, {"line": "Hf 4f7/2", "atom": "Hf5", "which_is": "surface Hf bonded to 6 O, and to N of the species", "atoms_like_it_with_itself": 2, "bond_lengths_ang": {"O": [2.08, 2.09, 2.11, 2.11, 2.21, 2.28], "species N": [2.37]}, "height_over_the_clean_face's_outermost_heavy_atom_ang": -1.8, "binding_energy_eV": {"r²SCAN": 21.34, "HSE06": 21.34, "PBEsol": 20.97}, "shifts": [{"from": "the substrate's own line", "eV": {"r²SCAN": 0.01, "HSE06": 0.03, "PBEsol": 0.0}, "initial-state_part_in_r²SCAN_eV": 0.02, "final-state_part_in_r²SCAN_eV": -0.01}], "in_r²SCAN": {"bader_charge_without_and_with_the_hole_e": [2.64, 2.77], "range_of_the_like_atoms'_initial-state_shifts_from_this_one_eV": [0.0, 0.05], "correction_for_the_hole's_images_already_included_eV": 2.39}}, {"line": "O 1s", "atom": "O6", "which_is": "surface O bonded to 3 Hf, and to Hf of the species", "atoms_like_it_with_itself": 1, "bond_lengths_ang": {"Hf": [2.21, 2.22, 2.29], "species Hf": [2.15]}, "height_over_the_clean_face's_outermost_heavy_atom_ang": -1.3, "binding_energy_eV": {"r²SCAN": 535.25, "HSE06": 535.26, "PBEsol": 535.37}, "shifts": [{"from": "the substrate's own line", "eV": {"r²SCAN": 0.04, "HSE06": 0.07, "PBEsol": 0.02}, "initial-state_part_in_r²SCAN_eV": -0.03, "final-state_part_in_r²SCAN_eV": 0.07}], "in_r²SCAN": {"bader_charge_without_and_with_the_hole_e": [-1.37, -0.83], "correction_for_the_hole's_images_already_included_eV": 2.45}}, {"line": "O 1s", "atom": "O7", "which_is": "surface O bonded to Hf, and to Hf of the species", "atoms_like_it_with_itself": 1, "bond_lengths_ang": {"Hf": [2.04], "species Hf": [1.93]}, "hydrogen_bonds": ["accepted from O, 1.90 Å from the H"], "height_over_the_clean_face's_outermost_heavy_atom_ang": 0.0, "binding_energy_eV": {"r²SCAN": 534.96, "HSE06": 534.94, "PBEsol": 535.09}, "shifts": [{"from": "the substrate's own line", "eV": {"r²SCAN": -0.25, "HSE06": -0.25, "PBEsol": -0.25}, "initial-state_part_in_r²SCAN_eV": -0.35, "final-state_part_in_r²SCAN_eV": 0.1}], "in_r²SCAN": {"bader_charge_without_and_with_the_hole_e": [-1.25, -0.75], "correction_for_the_hole's_images_already_included_eV": 2.55}}], "agreement_of_the_functionals": {"shifts_whose_sign_they_agree_on": 7, "shifts_whose_sign_they_disagree_on": 0, "other_shifts_within_0.1_eV_of_zero_in_one_or_more": 2, "their_mean_span": "0.05 eV, or 7% of the shifts' mean size"}, "clean_face's_top_atoms'_binding_energies_in_r²SCAN_eV": ["O bonded to H and Hf, 0.0 Å deep: 535.96", "Hf bonded to 7 O, 1.9 Å deep: 21.28", "Hf bonded to 7 O, 2.2 Å deep: 21.59", "O bonded to H and 2 Hf, 0.6 Å deep: 536.22", "O bonded to 3 Hf, 1.3 Å deep: 534.75", "O bonded to 3 Hf, 1.2 Å deep: 535.15", "Hf bonded to 6 O, 1.9 Å deep: 21.52", "O bonded to 4 Hf, 2.8 Å deep: 535.51", "O bonded to 3 Hf, 2.0 Å deep: 534.75", "O bonded to 3 Hf, 1.7 Å deep: 535.11", "O bonded to 3 Hf, 3.2 Å deep: 535.19"], "structure": {"about": "In Å, with z along the outward normal. The atoms with lines are numbered, and the rest of the species and the slab's nearest atoms follow.", "cell_ang": [[11.87, 0.0, 0.0], [-4.945, 11.033, 0.0], [0.0, 0.0, 25.0]], "atoms": ["Hf1 0.00 0.00 0.00", "N2 1.08 -1.85 -0.24", "O3 -0.29 -0.13 1.91", "C4 2.33 -1.28 0.31", "Hf5 0.96 -1.97 -2.60", "O6 0.54 0.13 -2.08", "O7 -1.74 0.00 -0.82", "C -0.39 2.82 0.34", "N 0.80 2.03 -0.06", "C 1.86 2.35 0.90", "H -1.24 2.65 -0.32", "H -0.17 3.89 0.31", "H -0.70 2.56 1.36", "H 2.72 1.69 0.79", "H 2.22 3.38 0.76", "H 1.49 2.26 1.93", "C 0.70 -3.01 0.57", "H 2.59 -0.34 -0.19", "H 2.23 -1.10 1.40", "H 3.17 -1.96 0.15", "H -0.31 -3.33 0.33", "H 1.39 -3.85 0.38", "H 0.75 -2.77 1.64", "H -0.53 -0.25 2.83", "H -2.63 -1.65 -1.06", "Hf -1.61 0.51 -2.79", "O 0.99 -2.15 -4.68", "O 2.06 -3.75 -2.77", "O 2.98 -1.35 -2.57", "O -0.33 -3.55 -2.03", "H 3.76 2.05 -1.08", "O 3.23 1.31 -1.48", "Hf 1.44 2.14 -2.36", "O 3.83 -3.86 -0.85", "O -1.11 -1.45 -3.42", "O 0.37 4.02 -2.05", "H 4.67 -3.94 -0.40", "O -0.34 2.09 -3.58", "H -1.94 5.69 -1.10", "O -2.66 2.35 -2.57", "O -3.57 -0.04 -2.84", "O 4.46 3.61 -0.82", "O 2.41 1.10 -3.93", "O -2.47 4.93 -1.47", "O -3.14 -2.39 -1.46", "Hf -1.42 3.94 -3.08", "H 5.29 3.57 -0.33", "Hf 4.04 -3.18 -2.79"]}, "run_times": ["the ground state of a slab in VASP, in PBEsol and then r²SCAN and then HSE06, with its answer to a field (146 atoms): 6,352 s on 16 vCPUs (AMD EPYC).", "a core hole of a slab in VASP, in PBEsol and then r²SCAN and then HSE06, 7 runs (146 atoms): 2,294 to 3,809 s each on 16 vCPUs (AMD EPYC, Intel Xeon)."]}